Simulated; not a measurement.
{"formula": "Na2HfSi4O11", "space_group": "C2/c", "property": "refractive index and optical absorption", "method": {"name": "r²SCAN by independent particles, moved to HSE06's gap, without excitons, local fields, phonons or spin–orbit coupling", "program": "dft", "known_error": "In our tests on 54 crystals with direct gaps over 1.2 eV, it missed the refractive index measured below the gap by 3% on average, while Abbe numbers were about a quarter too high, and absorption near the edge was often only half the measured."}, "notes": ["The onsets share the error of HSE06's gap. In our tests on 19 crystals other than halides to which it gave over 6 eV, HSE06 missed the measured gap, mostly an edge of absorption, by 0.65 eV on average, and was usually too narrow.", "The remaining notes are on the crystal's structure and ground state.", "The gap in r²SCAN is typically 20 to 30% too narrow, by our tests."], "values": {"refractive_index_at_long_wavelengths": 1.59, "electronic_permittivity": 2.53, "refractive_index_at_589_nm": 1.6, "refractive_index_at_589_nm_by_polarisation": {"along a": 1.59, "perpendicular to the ab plane": 1.61, "along b": 1.61}, "birefringence_at_long_wavelengths": 0.015, "birefringence_at_589_nm": 0.016, "abbe_number": 66, "onset_of_direct_absorption_at_1_per_μm_eV": 7.46, "onset_above_band_gap_eV": 1.01, "onset_of_direct_absorption_at_10_per_μm_eV": 7.84, "direct_absorption_at_589_nm_per_μm": 0, "efficiency_of_an_ideal_solar_cell_0.5_μm_thick_by_direct_absorption_percent": 0.0}, "structure": {"cell": {"a": 11.028, "b": 10.086, "c": 8.575, "beta": 100.38}, "sites": [["Na", "4e", 0, 0.5761, 0.25], ["Na", "4e", 0, 0.8949, 0.25], ["Hf", "4c", 0.25, 0.25, 0], ["Si", "8f", 0.0497, 0.2826, 0.4275], ["Si", "8f", 0.236, 0.0705, 0.3592], ["O", "4e", 0, 0.3407, 0.25], ["O", "8f", 0.0566, 0.2677, 0.9687], ["O", "8f", 0.1152, 0.1401, 0.4142], ["O", "8f", 0.1427, 0.3984, 0.5058], ["O", "8f", 0.212, 0.0859, 0.8525], ["O", "8f", 0.2392, 0.3674, 0.8038]], "relaxed_in": "r²SCAN", "starting_structure": "a guess, made by putting other elements into another crystal's structure, and relaxing or resizing it with learned potentials"}, "ground_state": {"method": "r²SCAN", "program": "dft", "energy_above_hull_meV_per_atom": 0, "magnetic_order": "none"}, "notes_on_the_results": {"notes": ["Every transition is moved up by 1.12 eV, which makes the least direct gap 6.54 eV, as in HSE06. The band gap in HSE06 is 6.45 eV, and without phonons nothing is absorbed between the two.", "The transition across r²SCAN's least direct gap, at Γ, is forbidden or nearly so: its Kane energy 2|p|²/m is under 0.01 eV. The first transition at that point whose mean Kane energy is 1 eV or more lies 0.99 eV higher.", "Direct absorption that is under 1 per μm, but can still matter in a thick piece, begins at the least direct gap of 6.54 eV.", "The polarisations' onsets lie close together: their spread, from where one reaches 1 per μm to where all do, is 0.05 eV.", "Up to 14 eV, the mean ε₂, smoothed by 0.1 eV, has peaks of 2.6 at 8.3 eV and 2.6 at 11.7 eV."]}, "run_times": {"this_property": ["HSE06 single point with band energies (36 atoms, 12 k-points, bands at 3 k-points): 15 s on 16 vCPUs (AMD EPYC).", "r²SCAN single point with independent-particle optics (36 atoms, 45 k-points, 239 bands, k·p interpolation between the k-points): 24 s on 16 vCPUs (AMD EPYC).", "r²SCAN single point with independent-particle optics (36 atoms, 45 k-points, 1 k-point for the optics, 76 empty bands): 10 s on 16 vCPUs (AMD EPYC).", "Together these used 13 vCPU-minutes."]}}